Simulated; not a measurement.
{"formula": "Cd2RuF8", "space_group": "C2/m", "property": "electric field gradients and quadrupole couplings", "method": {"name": "r²SCAN", "program": "dft", "known_error": "In our tests on 74 crystals, none a known magnet or with a U, 83 quadrupole couplings lay typically 10% from the measured ones, but small ones can be far off, and in four salts with nearly degenerate d orbitals Fe's Mössbauer splittings were mostly 1.6 to 3 times too large."}, "notes": ["The gradients are for atoms at rest. Vzz is the tensor's principal value of largest size. A coupling is the size of eQVzz/h, for the isotope's tabulated quadrupole moment Q (Stone, IAEA, INDC(NDS)-0833, 2021). A site's number counts its element's sites in the structure's order.", "The gradients are those of the magnetic state, whose order, uneven filling of the orbitals or slight distortion can give a site a gradient or an asymmetry that the structure's symmetry forbids. Where it makes a site's atoms differ, the largest is given. An NQR line leaves out the hyperfine field of that order, which would split it.", "The remaining notes are on the crystal's structure and ground state.", "r²SCAN can choose the wrong magnetic order, or give one to a crystal that really has none."], "caution": "Some of these results are doubtful; see the notes after them.", "values": {"sites": {"Cd": {"Vzz_1e21_V_per_m2": 5.06, "asymmetry": 0.86}, "Ru": {"Vzz_1e21_V_per_m2": 24.1, "asymmetry": 0.31, "Vzz_axis": "along b", "isotope": "101Ru", "quadrupole_coupling_size_MHz": 268, "highest_NQR_line_MHz": 78.8}, "F1": {"Vzz_1e21_V_per_m2": 14.1, "asymmetry": 0.07}, "F2": {"Vzz_1e21_V_per_m2": -7.61, "asymmetry": 0.76}, "F3": {"Vzz_1e21_V_per_m2": 15.4, "asymmetry": 0.28}}}, "structure": {"cell": {"a": 9.561, "b": 7.24, "c": 4.45, "beta": 88.96}, "sites": [["Cd", "4i", 0.3621, 0, 0.2463], ["Ru", "2a", 0, 0, 0], ["F", "4i", 0.136, 0, 0.3173], ["F", "4i", 0.4045, 0, 0.7428], ["F", "8j", 0.1136, 0.1911, 0.8233]], "relaxed_in": "r²SCAN", "starting_structure": "a calculated one from the Alexandria database"}, "ground_state": {"method": "r²SCAN", "program": "dft", "energy_above_hull_meV_per_atom": 46, "magnetic_order": "antiferromagnetic", "kind_of_order_is_decided_in_this_method": false}, "notes_on_the_results": {"notes": ["By Löwdin's projections, Ru's d orbitals hold 5.82 electrons, and dxy + dx²−y² − (dxz + dyz)/2 − dz² is +0.67, with z along the axis of Vzz. These counts move charge from anions to cations, so they compare only between sites with like neighbours, and to about 0.03 electron. A positive imbalance makes Vzz more positive, but uneven p orbitals, which aren't counted, often outweigh it.", "Where the asymmetry is near 1, Vzz's sign and axis say little.", "The remaining notes are on the crystal's structure and ground state.", "The magnetic order is undecided, since the lowest states are too close to rank with confidence.", "Without a U, the gap in r²SCAN of a compound with moments on an open d shell can be several times too narrow.", "The ground state leaves out spin–orbit coupling, which is strong on Ru, and can change or remove the moments, and with them the order and any gap."]}, "run_times": {"this_property": ["r²SCAN single point with electric field gradients (22 atoms, 5×5×5 k-mesh, spin-polarised): 35 s on 16 vCPUs (Intel Xeon).", "r²SCAN single point (22 atoms, 5×5×5 k-mesh, spin-polarised): 46 s on 16 vCPUs (Intel Xeon).", "Together these used 22 vCPU-minutes."]}}